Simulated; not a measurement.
{"molecule": "GeH2Et2", "what": "The cross section and rate for the ionisation of diethylgermane by electrons, with its polarisability, in the gas", "formula": "C4H12Ge", "ligands": {"Et": "ethyl"}, "about": "Each species is calculated as one molecule in vacuum, in its lowest form found. Molecules are chosen to fill series, and some have never been made.", "series": ["The ions of MH2Et2, in the gas", "The ions of GeH2X2, in the gas", "The ions of GeHₙEt2, in the gas", "The ions of GeH₄₋ₙEtₙ, in the gas", "The ions of GeH2Etₙ, in the gas"], "method": {"structure": "The lowest form found of the neutral, a singlet, from starts that the learned potential OrbMol-v2 proposed. It was relaxed in ωB97X-D3(BJ), in PySCF.", "cross_section": "The binary-encounter-Bethe (BEB) model of Kim and Rudd (Phys. Rev. A 50, 3954), a formula with no fitted constant, on the binding and kinetic energies of Hartree–Fock orbitals from PySCF 2.15.1. Those are in def2-TZVP. The level with the largest share (98%) of the orbital that ωB97X-D3(BJ)'s ion lacks is moved to ωB97M-V's vertical ionisation energy, as is any that lies above that, and the others keep Hartree–Fock's energies, which are often too deep. The rates depend strongly on those levels, so they're rougher than the peak. It's the total over all the ions that a collision gives, but leaves out excitation followed by autoionisation. Orbitals of like energies are listed together. Atoms beyond Ne have that basis uncontracted, and SBKJC core potentials, after Huo and Kim (Chem. Phys. Lett. 319, 576). Ionisation from those cores is left out.", "on_G₀W₀'s_levels": "The same sum, on ωB97X-D3(BJ)'s orbitals in that basis, with their binding energies from PySCF's G₀W₀ (density-fitted, by analytic continuation), and with no level moved. Each estimates a band of the photoelectron spectrum, without spin–orbit coupling, though beyond about 20 eV a real band often breaks up into satellites. Levels that DFT puts deeper than 40 eV only keep DFT's energies, and are marked so. A level's make-up is Löwdin's, in the free atoms' orbitals.", "dipole_and_polarisability": "ωB97M-V without its VV10 term, in PySCF, with all electrons in x2c-TZVPPall and diffuse functions. The polarisability is the electronic part alone, from the dipole in small static fields."}, "checks_against_measurements": ["On 13 measured peak cross sections of main-group molecules (etchants, CO2 and halides of Si, Ga, Ge and Sn), BEB on Hartree–Fock's levels is off by a mean of 1.54 Å² (20.6%), and it misses the limits that were set beforehand (20% in values, 50% in their differences, and 85% of those with the right sign). Its mean signed error is -9.8%, and its largest is 3.71 Å². Its differences between related molecules are 38% off, and 10 of the 11 that are clearly not zero have the right sign. On those 13, BEB on G₀W₀'s levels is off by 22.7%, and misses the limits too. On 7 more (alcohols, oxides of nitrogen and C2H2), which are too few to judge, the two are off by 12.5% and 20.6%, or 16.1% and 19.5% with a rough value for SiMe4.", "The rates, and the cross sections away from the peak, aren't checked.", "On 240 measured photoelectron bands up to 20 eV, of 50 small closed-shell molecules with no metal (matched in order), G₀W₀ is off by a mean of 0.24 eV (1.6%) and at most 1.0 eV, which passes the limit of 3% that was set beforehand. On 58 measured first bands of closed shells, many with heavy atoms, G₀W₀ is off by a mean of 0.15 eV (1.3%) and at most 0.5 eV, which passes the limit of 3% that was set beforehand. Radicals' aren't checked.", "On 16 measured polarisabilities (of hydrides, halides, three metallocenes and OsO4), ωB97M-V is off by a mean of 0.31 Å³ (3.6%), which passes the limit of 6% that was set beforehand, as do its trends. It had no case like this one, so this counts as unchecked."], "vertical_ionisation_energy_eV": {"ωB97M-V": 9.9, "PBE0-D3(BJ)": 9.66, "r²SCAN-D4": 9.49, "B2GP-PLYP-D3(BJ)": 9.88, "CCSD(T)": 10.04}, "Hartree–Fock_orbitals_[binding_eV,kinetic_eV,electrons]": [[10.7, 27.9, 2, "moved to the ionisation energy"], [11.2, 23.8, 2], [12.0, 16.9, 2], [13.4, 27.5, 4], [14.0, 30.3, 4], [15.4, 25.2, 4], [16.3, 23.5, 2], [16.7, 22.6, 2], [18.6, 16.6, 2], [22.8, 31.5, 4], [27.7, 33.6, 4], [305.3, 435.9, 8]], "BEB_cross_section_Å²": {"10 eV": 0.0143, "12 eV": 0.401, "15 eV": 1.86, "20 eV": 5.38, "30 eV": 10.5, "50 eV": 14.5, "70 eV": 15.2, "100 eV": 14.6, "200 eV": 11.3, "500 eV": 6.5, "1000 eV": 3.91}, "its_peak": {"eV": 70, "Å²": 15.2}, "BEB_rate_coefficient_for_Maxwellian_electrons_m³_per_s": {"kT = 2 eV": {"value": 2.9e-16, "with_the_methods'_highest_and_lowest_ionisation_energies": [2.8e-16, 3.3e-16]}, "kT = 3 eV": {"value": 2.7e-15, "with_the_methods'_highest_and_lowest_ionisation_energies": [2.6e-15, 2.9e-15]}, "kT = 5 eV": {"value": 1.9e-14, "with_the_methods'_highest_and_lowest_ionisation_energies": [1.9e-14, 2e-14]}, "kT = 10 eV": {"value": 1e-13, "with_the_methods'_highest_and_lowest_ionisation_energies": [1e-13, 1.1e-13]}}, "on_G₀W₀'s_levels": {"G₀W₀_levels_[binding_eV,kinetic_eV,electrons,make-up]": [[10.2, 28.6, 2, "62% C 2p"], [10.7, 24.5, 2, "41% C 2p, 33% H 1s"], [11.5, 17.8, 2, "58% H 1s, 31% Ge 4p"], [12.7, 28.0, 4, "52% C 2p, 46% H 1s"], [13.2, 30.6, 4, "70% C 2p, 24% H 1s"], [14.5, 25.9, 4, "61% C 2p, 31% H 1s"], [15.3, 23.7, 2, "63% C 2p, 29% H 1s"], [15.6, 22.8, 2, "63% C 2p, 30% H 1s"], [17.2, 18.3, 2, "32% C 2p, 31% H 1s"], [20.3, 33.7, 2, "38% C 2s, 35% H 1s"], [20.6, 29.9, 2, "35% C 2s, 32% H 1s"], [24.1, 34.2, 4, "60% C 2s, 29% H 1s"], [279.4, 435.5, 8, "99% C 1s", "DFT's"]], "BEB_cross_section_Å²": {"12 eV": 0.472, "15 eV": 2.31, "20 eV": 6.33, "30 eV": 12.0, "50 eV": 16.1, "70 eV": 16.7, "100 eV": 15.9, "200 eV": 12.2, "500 eV": 6.99, "1000 eV": 4.19}, "its_peak": {"eV": 68, "Å²": 16.7}, "BEB_rate_coefficient_for_Maxwellian_electrons_m³_per_s": {"kT = 2 eV": 3.4e-16, "kT = 3 eV": 3.1e-15, "kT = 5 eV": 2.2e-14, "kT = 10 eV": 1.2e-13}, "agreement": "Its first level, at 10.19 eV, is 3% above ωB97M-V's vertical ionisation energy. Its peak is 10% above that on Hartree–Fock's levels, and its rate at kT = 3 eV is 18% above theirs."}, "in_ωB97M-V": {"dipole_moment_D": 0.75, "mean_polarisability_Å³": 12.4}, "atoms_in_ωB97X-D3(BJ)_Å": "Ge 0.000 0.000 0.000; H 1.533 -0.126 -0.145; H -0.479 1.165 -0.894; C -0.484 -2.847 0.338; C -0.846 -1.670 -0.571; H -0.812 -2.671 1.376; H 0.605 -3.014 0.366; H -0.954 -3.786 0.001; H -1.937 -1.514 -0.590; H -0.545 -1.873 -1.612; C -1.977 0.421 2.090; C -0.464 0.379 1.863; H -2.449 -0.545 1.842; H -2.230 0.648 3.139; H -2.458 1.188 1.461; H 0.000 1.337 2.148; H 0.004 -0.391 2.498", "run_times": ["ωB97X-D3(BJ) relaxations of a neutral species, with its vibrations, and its single points in four functionals and with spin–orbit coupling, and its ions at that structure, its Hartree–Fock orbitals and its dipole in small fields, in PySCF (17 atoms): 364 s on 8 vCPUs (Intel Xeon).", "ωB97X-D3(BJ) single points of a neutral and its cation, with the neutral's Hartree–Fock orbitals and G0W0 levels, in PySCF (17 atoms): 75 s on 4 vCPUs (Intel Xeon)."]}